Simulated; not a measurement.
{"formula": "Ga2O3", "space_group": "R-3c", "property": "point defect", "of": {"defect": "interstitial Li"}, "method": {"name": "HSE06 supercell at one k-point, with the atoms relaxed from where r²SCAN left them after a search in PBEsol, and corrected for its size, with r²SCAN's changes of energy in a larger supercell of 190 atoms", "program": "VASP 6.6.1, with our DFT code for the band gap and the permittivities, and pydefect 0.10.1 for the correction", "known_error": "This sort of defect wasn't checked systematically, but donors' levels deeper than 0.1 eV were 0.3 eV from measured ones on average, and anion vacancies' 0.5 eV; those tests had no larger supercell and no relaxation in the hybrid."}, "notes": ["Charges from +1 to −1 were calculated, in a supercell of 80 atoms whose images lie 10.0 Å apart. There, at one mean-value k-point, away from Γ, VASP relaxed seven defect structures with PBEsol, and then, with r²SCAN, the best at each charge that the defect held. A relaxation stops, often at its first step in the second functional, once it is predicted to gain under 4 meV more in the first or 8 meV in the second, and that gain is counted. One that runs out of steps may have up to 50 meV left. The size correction (after Kumagai and Oba) uses a static permittivity of 12.3 to 18.0 by axis.", "Only the nearest neighbours are listed, so longer bonds may be left out.", "The remaining notes are on the crystal's structure and ground state.", "The measured crystal that matches it was made under high pressure, and may be only metastable at normal pressure.", "A real form can lie above another if it is made at high pressure or temperature. DFT can also misrank two forms, as r²SCAN puts rutile above anatase, and hcp Co above bcc.", "The gap in r²SCAN is typically 20 to 30% too narrow, by our tests."], "caution": "Some of these results are doubtful; see the notes after them.", "structure": {"cell": {"a": 4.985, "c": 13.441}, "sites": [["Ga", "12c", 0, 0, 0.1446], ["O", "18e", 0.3036, 0, 0.25]], "relaxed_in": "r²SCAN", "starting_structure": "a measured one from the Crystallography Open Database"}, "values": {"host_band_gap_eV": 4.62, "stable_charges": [1, 0], "transition_levels": [{"charges": "+1/0", "above_valence_band_eV": 4.6, "below_conduction_band_eV": 0.02, "kind": "shallow donor"}]}, "ground_state": {"method": "r²SCAN", "program": "our DFT code", "energy_above_hull_meV_per_atom": 18, "magnetic_order": "none"}, "notes_on_the_results": {"notes": ["VASP then relaxed the perfect cell and two of the defect's structures in HSE06, on the same lattice. The perfect cell's atoms hardly moved. The valence-band top is the perfect cell's highest level, moved by r²SCAN's step from its k-point to the true top, and the gap of 4.6 eV is HSE06's by our DFT code.", "With r²SCAN, VASP also relaxed the states that are stable or nearly so in a larger supercell, of 190 atoms whose images lie 13.3 Å apart, and corrected them likewise. That changed their energies by +0.03 eV at +1. HSE06 wasn't run in that cell, and its energies at those charges are given the same changes.", "As the Fermi level rises through the gap, the defect's charge goes from +1 to 0. (+1/0) is shallow: no deeper state of its electron was found, and a hydrogen-like model with a calculated band mass of 0.26 free-electron masses binds it by roughly 0.018 eV. No negative state was found to be stable in the gap.", "Counting from the valence-band top, the study from r²SCAN's energies, in the same gap, has (+1/0) shallow, about 0.018 eV from the conduction-band bottom by a hydrogen-like model.", "At a charge of +1, it has 6 O at 1.99 to 2.03 Å and 2 Ga at 2.21 Å.", "In HSE06 some of the charge is in a band at a charge of 0, so that state is left out.", "The defect's own relaxation in HSE06 gained 0.01 eV at +1.", "These further numbers aren't settled. A state at a charge of 0 isn't counted, since some of the charge is in a band. If it is counted, then by HSE06's own states, at +1 and 0, (+1/0) lies 0.85 eV inside the conduction band. The energy of so spread an electron depends on the cell. At its one k-point, the perfect crystal's lowest empty level lies 1.20 eV above the conduction-band bottom, and the electron gains up to 0.17 eV by exchange with itself.", "A shallow level's depth isn't the hybrid's own, since the model takes its mass and permittivity from the study in r²SCAN. HSE06 often makes so wide a gap too narrow, by a few tenths of an eV or, in the widest, by over 2 eV, so levels may lie further from one edge or both than is given, and one just inside the true gap may be missed.", "The remaining notes are on the crystal's structure and ground state.", "The crystal lies 18 meV per atom above another structure of this formula, a measured one (COD 2004987) in space group C2/m."]}, "run_times": {"this_property": ["Our DFT code, r²SCAN single point (10 atoms, 98 k-points): 4 s on 4 vCPUs (AMD EPYC).", "Our DFT code, HSE06 single point with band energies (10 atoms, 4×4×4 k-mesh, bands at 1 k-point): 14 s on 16 vCPUs (AMD EPYC).", "Our DFT code, r²SCAN single point with band energies (10 atoms, 6×6×6 k-mesh, bands at 4 k-points): 6 s on 4 vCPUs (AMD EPYC).", "Our DFT code, r²SCAN DFPT Γ-point phonons, permittivity and Born charges with their ground state (10 atoms, 98 k-points, 98-point k-mesh for the density and further k-points of its own for the field's response): 11 s on 16 vCPUs (AMD EPYC).", "pydefect, finite-size charge corrections, 10 runs: 2 to 3 s each on 4 vCPUs, summing to 23 s.", "Its runs, timed or not, include those on the perfect crystal, and the semilocal search for the defect's structures."]}}